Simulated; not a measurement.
{"title": "F* + H* → HF(g), at neighbouring atoms of two dimers in one row (Si–F and Si–H) on otherwise H-covered Si(001)-2×1", "sort": "recombinative desorption", "process": "epitaxy on Si from the vapour, or its doping, pretreatment or contamination", "equation": "F* + H* → HF(g)", "surface": "H-covered Si(001)-2×1: rows of dimers, eight to a cell. Each dangling bond bears H, except at the reacting site. The site is neighbouring atoms of two dimers in one row (Si and Si), of which the first bears F and the second H. In the equation, * marks a group on the surface.", "series": [{"series": "recombinative desorption, as the reaction changes (crystal: Si; face: (001)-2×1; cover of the other sites: H; site: neighbouring atoms of two dimers in one row)", "what_changes": "the reaction", "here": "F* + H* → HF(g), at neighbouring atoms of two dimers in one row (Si–F and Si–H)"}, {"series": "recombinative desorption, as the site changes (reaction: F* + H* → HF(g); crystal: Si; face: (001)-2×1; cover of the other sites: H)", "what_changes": "the site", "here": "at neighbouring atoms of two dimers in one row (Si–F and Si–H)"}, {"series": "recombinative desorption, as the cover of the other sites changes (reaction: F* + H* → HF(g); crystal: Si; face: (001)-2×1; at neighbouring atoms of two dimers in one row (Si–F and Si–H))", "what_changes": "the cover of the other sites", "here": "H"}, {"series": "recombinative desorption, as the crystal changes (reaction: F* + H* → HF(g); face: (001)-2×1; cover of the other sites: H; site: neighbouring atoms of two dimers in one row)", "what_changes": "the crystal", "here": "Si, at neighbouring atoms of two dimers in one row (Si–F and Si–H)"}, {"series": "recombinative desorption, as the site's atoms change (reaction: F* + H* → HF(g); crystal: Si; face: (001)-2×1; cover of the other sites: H; site: neighbouring atoms of two dimers in one row)", "what_changes": "the site's atoms", "here": "at neighbouring atoms of two dimers in one row (Si–F and Si–H)"}], "method": {"slab": "The slab has 7 atomic layers, and was built at the bulk's r²SCAN+rVV10 lattice constants. Its lowest two layers are held, as is the underside's ending of H. The top's reconstruction and cover were chosen, and weren't tested against others. For this record DFT relaxed all but the 64 held atoms of the slab's 160 (Si₁₁₂H₄₇F), in a periodic cell of 15.37 by 15.37 Å at 90° (2.36 nm²) that is 22.5 Å high. Any DFT that went into making the slab beforehand, as for its lattice constants, was done in our DFT code, another plane-wave PAW code.", "dft": "Plane-wave PAW DFT in VASP 6.6.1, with a cutoff of 500 eV, the single k-point (0.25, 0.25), Gaussian smearing of 0.02 eV and a dipole correction. Each gas is one molecule in a box, at the same cutoff. The PAW datasets are VASP's F_GW_new, H_GW and Si, whose projectors are applied in real space on slabs. Structures were converged on r²SCAN+rVV10's own forces, to 0.03 eV/Å unless a doubt says otherwise, by our optimiser, in which a learned potential only chooses the next point. Each energy is then a single point from a fresh start, with its total moment held at a whole number. Where a closed shell on a slab had orbitals that polarise easily, or a narrow gap, a start with opposed moments was tried too, and a triplet if that won, if the gap was narrow or, in r²SCAN+rVV10, if one atom had filled and empty levels close together. A molecule with a small gap was tried at other total moments. Other methods began from r²SCAN+rVV10's moments, and on a slab kept an open shell's total. The lowest state is given, and that search can miss a lower one. The values in HSE06-D3(BJ), rev-vdW-DF2 and RPBE are such single points on r²SCAN+rVV10's structures, and not those methods' own minima or saddles. RPBE has no dispersion term, so can put a state that dispersion binds, as it does a large adsorbed molecule, far too high. Short launches in RPBE start each run, seed its spins, and print the charges of r²SCAN+rVV10's orbitals, which they then hold still. Their energies and forces, of which VASP can warn, aren't used.", "search": "Paths were searched with the potential PET-MAD (PET-MAD-S 1.6, learned from r²SCAN without spin), with D3(BJ) added. From 1 choice of reacting atoms it relaxed 283 poses with the bonds half made, tried to climb from 1 of them to saddles, and drove the bonds from 30 other starts, and found 22 paths, repeats included. 2 of the lowest paths were then tried in DFT. The record gives one that runs downhill from the gas if there is one, and otherwise the lowest, preferring those without side reactions. Each saddle has a negative curvature in DFT, and was followed down on both sides. A lower path, or another reaction altogether, may exist.", "zero_point_terms": "They are harmonic, from the vibrations of 11 atoms at and around the reacting bonds, with all the others held. Each is for r²SCAN+rVV10's own states, and needn't suit a method whose value is between others. DFT's are from central differences of 0.03 Å, which soften the turning of an X–H, so that a free H₂'s or HF's reads up to about 200i cm⁻¹. "}, "known_errors": ["This sort of step missed our check against measurements. Against 6 measured barriers to the desorption of H₂ from Si, Ge and diamond, and of HCl and HBr from Ge, with zero-point terms added and the lowest of our mechanisms for each, r²SCAN+rVV10 was off by 0.33 eV on average (15% of their mean size), and too high in 4. On the same structures the error was 0.34 eV (15%) in HSE06-D3(BJ), 0.43 eV (19%) in rev-vdW-DF2, 0.49 eV (21%) in RPBE. Of 8 differences over 0.3 eV between those cases, r²SCAN+rVV10 had the right sign in 8, and was off by 0.63 eV (39%) on average. Most of the references rest on desorption peaks with an assumed prefactor, and are uncertain by about 15%. The largest misses, on diamond, are each for one mechanism. These checks, and any counts of repeated searches, are from calculations in our DFT code, another code. On our DFT code's structures for 81 cases, VASP's barriers and energies differed from that code's by a mean 0.016 eV in r²SCAN+rVV10 (1.4% of their mean size), by 0.009 eV or less in HSE06-D3(BJ) and RPBE (under 1%), and by 0.031 eV in rev-vdW-DF2 (3%). In the 38 quickest of 64 cases that were repeated whole, r²SCAN+rVV10's values differed by a median 0.013 eV (1%). But three of those searches ended with another path or site, and had values up to fourfold, or 1.5 eV, apart.", "In 94 random steps of this kind, a second search with two to four times the tries found a path more than 0.1 eV lower, or one with no barrier, in 6, where barriers averaged 1.0 eV. Six slower ones hadn't ended, and neither search can find a mechanism that wasn't among its routes.", "In our DFT code, a finer k-mesh moved barriers and reaction energies by under 0.01 eV on average (under 1%), and by 0.17 eV at most.", "Energies are electronic ones, extrapolated to no smearing, with no zero-point, thermal or entropy terms and no spin–orbit coupling. They hold for this slab and coverage, and the slab's size wasn't varied for this case."], "doubts": ["Some of these results are doubtful; see the notes after them."], "reacting_bonds": {"site_and_mechanism": "the two groups join and leave", "bonds_to_form": ["F159–H160"], "bonds_to_break": ["Si15–H160"], "bonds_free_to_break_or_stay": ["Si11–F159"]}, "outcome": "One saddle was found on the path. The path's largest rise is from the surface before the step to the products apart.", "values": [{"quantity": "barrier", "definition": "The energy of the saddle less that of the surface before the step.", "eV": {"r²SCAN+rVV10": 3.22, "HSE06-D3(BJ)": 3.04, "rev-vdW-DF2": 2.89, "RPBE": 2.81}, "agreement": "The slab's 3 methods with dispersion span 0.33 eV, or 10% of r²SCAN+rVV10's value.", "zero_point_term_to_add_eV": {"r²SCAN+rVV10": 0.0}}, {"quantity": "reverse barrier", "definition": "The energy of the saddle less that of the path's end.", "eV": {"r²SCAN+rVV10": 0.02, "HSE06-D3(BJ)": 0.0, "rev-vdW-DF2": 0.01, "RPBE": -0.04}, "agreement": "The slab's 3 methods with dispersion span 0.02 eV.", "zero_point_term_to_add_eV": {"r²SCAN+rVV10": 0.0}}, {"quantity": "largest rise", "definition": "Each method's own largest rise from one state to a later one, between the reactants and the products, among the states that it calculated. In r²SCAN+rVV10 it's from the surface before the step to the products apart.", "eV": {"r²SCAN+rVV10": 3.34, "HSE06-D3(BJ)": 3.17, "rev-vdW-DF2": 3.22, "RPBE": 2.95}, "agreement": "The slab's 3 methods with dispersion span 0.17 eV, or 5% of r²SCAN+rVV10's value.", "zero_point_term_to_add_eV": {"r²SCAN+rVV10": -0.04}}, {"quantity": "reaction energy", "definition": "The energy of the products apart less that of the surface before the step. It's negative where the step releases energy. The surface after is the lowest of 3 relaxed forms.", "eV": {"r²SCAN+rVV10": 3.34, "HSE06-D3(BJ)": 3.17, "rev-vdW-DF2": 3.22, "RPBE": 2.95}, "agreement": "The slab's 3 methods with dispersion agree on the sign, and span 0.17 eV, or 5% of r²SCAN+rVV10's value. RPBE, without dispersion, has the same sign as r²SCAN+rVV10.", "zero_point_term_to_add_eV": {"r²SCAN+rVV10": -0.04}}, {"quantity": "reaction energy before anything leaves", "definition": "The energy of the path's end less that of the surface before the step.", "eV": {"r²SCAN+rVV10": 3.19, "HSE06-D3(BJ)": 3.05, "rev-vdW-DF2": 2.88, "RPBE": 2.86}, "agreement": "The slab's 3 methods with dispersion agree on the sign, and span 0.31 eV, or 10% of r²SCAN+rVV10's value. RPBE, without dispersion, has the same sign as r²SCAN+rVV10.", "zero_point_term_to_add_eV": {"r²SCAN+rVV10": 0.0}}, {"quantity": "desorption energy of what leaves", "definition": "The energy of the products apart less that of the path's end. It includes the surface's relaxation afterwards, and no barrier to it was searched for.", "eV": {"r²SCAN+rVV10": 0.14, "HSE06-D3(BJ)": 0.13, "rev-vdW-DF2": 0.34, "RPBE": 0.1}, "agreement": "The slab's 3 methods with dispersion agree on the sign, and span 0.21 eV, or 150% of r²SCAN+rVV10's value. RPBE, without dispersion, has the same sign as r²SCAN+rVV10.", "zero_point_term_to_add_eV": {"r²SCAN+rVV10": -0.03}}], "rate_constants": {"about": "log₁₀ of rates in s⁻¹ over one saddle at one site, by harmonic transition-state theory. Each takes its method's energies, and r²SCAN+rVV10's quantum vibrations of the atoms that the zero-point terms cover, with those under 50 cm⁻¹ raised to that. The spread is that of the methods with dispersion. It isn't the whole error, since tunnelling, other paths, anharmonic motion and the other atoms' entropy are left out. None is given where a barrier is too low for the theory, or from a molecule that the method binds by under 3kT. They haven't been checked against measurements, and aren't rates of growth or etching.", "tables": [{"of": "From the surface before the step over the saddle. The products lie above this saddle, so the whole step can be far slower.", "rates": [{"celsius": 400, "log10_per_second": {"r²SCAN+rVV10": -10.3, "HSE06-D3(BJ)": -9.0, "rev-vdW-DF2": -7.8, "RPBE": -7.2}, "spread_in_decades": 2.5}, {"celsius": 600, "log10_per_second": {"r²SCAN+rVV10": -4.6, "HSE06-D3(BJ)": -3.7, "rev-vdW-DF2": -2.8, "RPBE": -2.3}, "spread_in_decades": 1.8}, {"celsius": 800, "log10_per_second": {"r²SCAN+rVV10": -1.1, "HSE06-D3(BJ)": -0.3, "rev-vdW-DF2": 0.4, "RPBE": 0.8}, "spread_in_decades": 1.5}, {"celsius": 1000, "log10_per_second": {"r²SCAN+rVV10": 1.3, "HSE06-D3(BJ)": 2.0, "rev-vdW-DF2": 2.6, "RPBE": 2.9}, "spread_in_decades": 1.3}]}]}, "notes": ["HSE06-D3(BJ)'s exact exchange is on VASP's coarser grid (PRECFOCK = Fast). "], "states": {"about": "All of these are r²SCAN+rVV10's, unless a key names another method. An atom's number is its place in the cell, and a bonded neighbour is any atom within about 1.3 times the sum of the covalent radii, which at a saddle can be a mere contact. Energies count from the surface before the step, with any arriving gas far away. An imaginary wavenumber is from DFT's curvature along a direction that the optimiser's model gave, so its size is roughly a lower limit. Stiff vibrations are the harmonic ones above 1300 cm⁻¹, of the atoms around the reacting bonds alone. An atom's moment is that within its Voronoi cell. A slab's gap and edges are those of the whole thin slab at its k-points, surface states and underside included, so they aren't the material's own. Those points omit Γ, so they can overstate even the slab's gap, and serve only to compare states. Where a molecule has no bound empty level, its LUMO is a state of its box. The dipole is the whole cell's, and is positive where its positive end is on top. Bader's charges are left out where their basins were doubtful, and on a slab with covalent bonds between like atoms, where their signs can mislead. Hirshfeld's are on another scale, and are usually several times smaller. ", "in_order": [{"state": "the surface before the step", "is": "a minimum", "energy_eV": 0.0, "lengths_Å": {"F159–H160": 3.85, "Si15–H160": 1.49, "Si11–F159": 1.62}, "stiff_vibrations_per_cm": [2156, 2158, 2164], "bonded_neighbours_Å": {"Si11": "F159 1.62, Si23 2.35, Si27 2.35, Si12 2.41", "Si15": "H160 1.49, Si31 2.36, Si27 2.36, Si16 2.41", "F159": "Si11 1.62", "H160": "Si15 1.49"}, "hirshfeld_charges_e": {"Si11": 0.18, "Si15": 0.07, "F159": -0.2, "H160": -0.07}, "gap_eV": {"r²SCAN+rVV10": 1.96, "HSE06-D3(BJ)": 2.39}, "band_edges_from_the_vacuum_eV": {"r²SCAN+rVV10": {"highest_filled": -5.47, "lowest_empty": -3.51}, "HSE06-D3(BJ)": {"highest_filled": -5.73, "lowest_empty": -3.33}}, "dipole_e_Å": 0.08}, {"state": "the path's start", "is": "a minimum", "energy_eV": 0.0, "lengths_Å": {"F159–H160": 3.84, "Si15–H160": 1.49, "Si11–F159": 1.62}}, {"state": "the saddle", "is": "a saddle", "energy_eV": 3.22, "lengths_Å": {"F159–H160": 0.95, "Si15–H160": 2.35, "Si11–F159": 3.38}, "angles_deg": {"Si15–H160–F159": 158, "Si11–F159–H160": 87}, "stiff_vibrations_per_cm": [2149, 2167, 3370], "bonded_neighbours_Å": {"Si11": "Si27 2.29, Si23 2.32, Si12 2.39", "Si15": "Si27 2.37, Si31 2.38, Si16 2.43", "F159": "H160 0.95", "H160": "F159 0.95"}, "hirshfeld_charges_e": {"Si11": 0.13, "Si15": -0.07, "F159": -0.23, "H160": 0.1}, "gap_eV": {"r²SCAN+rVV10": 0.79, "HSE06-D3(BJ)": 1.14}, "dipole_e_Å": -0.07}, {"state": "the path's end", "is": "a minimum", "energy_eV": 3.19, "lengths_Å": {"F159–H160": 0.95, "Si15–H160": 2.32, "Si11–F159": 3.88}, "stiff_vibrations_per_cm": [2149, 2165, 3325], "bonded_neighbours_Å": {"Si11": "Si27 2.29, Si23 2.32, Si12 2.39", "Si15": "Si27 2.36, Si31 2.37, Si16 2.43", "F159": "H160 0.95", "H160": "F159 0.95"}, "hirshfeld_charges_e": {"Si11": 0.11, "Si15": -0.07, "F159": -0.21, "H160": 0.1}, "gap_eV": {"r²SCAN+rVV10": 0.77, "HSE06-D3(BJ)": 1.1}, "dipole_e_Å": 0.0}, {"state": "the surface after the step", "is": "a minimum", "stiff_vibrations_per_cm": [2159, 2162], "bonded_neighbours_Å": {"Si11": "Si27 2.34, Si23 2.34, Si12 2.40", "Si15": "Si27 2.34, Si31 2.34, Si16 2.40"}, "hirshfeld_charges_e": {"Si11": 0.01, "Si15": 0.01}, "moments_muB": {"cell": 0.0, "Si15": -0.64, "Si11": 0.64}, "gap_eV": {"r²SCAN+rVV10": 1.25, "HSE06-D3(BJ)": 1.58}, "band_edges_from_the_vacuum_eV": {"r²SCAN+rVV10": {"highest_filled": -5.14, "lowest_empty": -3.89}, "HSE06-D3(BJ)": {"highest_filled": -5.33, "lowest_empty": -3.74}}, "dipole_e_Å": 0.19}, {"state": "the leaving gas", "is": "a molecule of HF", "lengths_Å": {"F159–H160": 0.92}, "stiff_vibrations_per_cm": [4057], "bonded_neighbours_Å": {"F159": "H160 0.92", "H160": "F159 0.92"}, "hirshfeld_charges_e": {"F159": -0.22, "H160": 0.22}, "homo_lumo_gap_eV": {"r²SCAN+rVV10": 9.72, "HSE06-D3(BJ)": 10.73}}]}, "structures": {"about": "Positions in Å of the reacting groups and the atoms that hold them, with the vacuum along +z. The slab is periodic in its plane, so two bonded atoms may be printed a cell apart. The minima and saddles are r²SCAN+rVV10's.", "the path's start": "Si11 8.42 7.69 14.95; Si12 10.83 7.69 14.98; Si15 8.41 11.53 14.98; Si16 10.82 11.53 14.98; Si23 7.79 5.76 13.76; Si27 7.78 9.62 13.76; Si31 7.80 13.45 13.76; F159 7.85 7.69 16.46; H160 7.87 11.53 16.37", "the saddle": "Si11 8.51 7.77 14.55; Si12 10.86 7.70 14.94; Si15 8.31 11.57 15.23; Si16 10.74 11.55 15.01; Si23 7.76 5.74 13.72; Si27 7.75 9.79 13.78; Si31 7.81 13.40 13.79; F159 6.81 9.32 17.02; H160 7.19 10.13 16.70", "the path's end": "Si11 8.52 7.77 14.54; Si12 10.87 7.70 14.93; Si15 8.33 11.59 15.21; Si16 10.75 11.55 15.01; Si23 7.77 5.74 13.70; Si27 7.74 9.79 13.80; Si31 7.81 13.41 13.79; F159 5.96 9.87 16.55; H160 6.67 10.48 16.40"}, "notes_on_the_results": {"doubts": ["At the saddle none of the step's own bonds is clearly forming or breaking: each is either well beyond a bond's length or little changed by the unstable mode, in which F159 moves most. So it's either a very loose saddle or that of another motion on the way, such as a group's turning. Values that rest on it are this path's, and a better path may lie lower."]}, "run_times": ["relaxations with the learned potential PET-MAD and D3(BJ) (160 atoms): 37 s on 8 vCPUs (AMD EPYC).", "search for the step's paths with the learned potential PET-MAD and D3(BJ), 2 runs (160 atoms): 2,038 to 5,151 s each on 16 vCPUs (AMD EPYC).", "r²SCAN+rVV10 relaxation in VASP, with the learned potential PET-MAD choosing the steps, 8 runs (158 to 160 atoms): 573 to 5,162 s each on 32 vCPUs (AMD EPYC, Intel Xeon).", "r²SCAN+rVV10 single point in VASP, after a rough start in RPBE, 12 runs (158 to 160 atoms): 422 to 4,503 s each on 32 vCPUs (AMD EPYC, Intel Xeon).", "r²SCAN+rVV10 search for saddles and their ends in VASP, with the learned potential PET-MAD choosing the steps, 2 runs (160 atoms): 17,062 to 86,764 s each on 32 vCPUs (AMD EPYC).", "search for the lowest product with the learned potential PET-MAD and D3(BJ) (160 atoms): 120 s on 16 vCPUs (AMD EPYC).", "r²SCAN+rVV10 relaxation of a molecule in VASP, with the learned potential PET-MAD choosing the steps, 2 runs (2 atoms): 52 to 87 s each on 8 vCPUs (AMD EPYC).", "r²SCAN+rVV10 single point of a molecule in VASP, after a rough start in RPBE, 2 runs (2 atoms): 80 to 93 s each on 8 vCPUs (AMD EPYC, Intel Xeon).", "rev-vdW-DF2 single point of a molecule in VASP, after a rough start in RPBE, 2 runs (2 atoms): 33 to 44 s each on 8 vCPUs (AMD EPYC, Intel Xeon).", "RPBE single point of a molecule in VASP, after a rough start in RPBE, 2 runs (2 atoms): 15 to 16 s each on 8 vCPUs (AMD EPYC, Intel Xeon).", "HSE06-D3(BJ) single point of a molecule in VASP, after a rough start in RPBE, 2 runs (2 atoms): 23 to 24 s each on 8 vCPUs (AMD EPYC, Intel Xeon).", "rev-vdW-DF2 single point in VASP, after a rough start in RPBE, 5 runs (158 to 160 atoms): 286 to 1,008 s each on 16 vCPUs (AMD EPYC, Intel Xeon).", "RPBE single point in VASP, after a rough start in RPBE, 5 runs (158 to 160 atoms): 256 to 941 s each on 16 vCPUs (AMD EPYC, Intel Xeon).", "HSE06-D3(BJ) single point in VASP, after a rough start in RPBE, 5 runs (158 to 160 atoms): 872 to 4,636 s each on 32 vCPUs (AMD EPYC).", "r²SCAN+rVV10 force constants by finite differences in VASP, 5 runs (158 to 160 atoms): 7,437 to 19,302 s each on 32 vCPUs (AMD EPYC).", "r²SCAN+rVV10 force constants by finite differences in VASP, 2 runs (2 atoms): 219 to 245 s each on 8 vCPUs (AMD EPYC, Intel Xeon)."]}